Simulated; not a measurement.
{"formula": "Rb3K4NaBr8", "space_group": "R-3m", "property": "spin–orbit splittings at the band edges", "method": {"name": "r²SCAN with spin–orbit coupling", "program": "dft", "known_error": "In our tests on 11 semiconductors with no atom heavier than tellurium, r²SCAN's split-off energies were typically 5% under the measured ones (in Carrier and Wei, arXiv:cond-mat/0403409), while its gaps are usually too narrow, and its spin splittings have had only one test against measurement (Sakano et al., arXiv:1205.3005)."}, "notes": ["The bands, and so the gap, were made self-consistent with spin–orbit coupling, with no atom moved.", "The crystal has an inversion, which with time reversal keeps every level twofold, so no band's spins are split.", "The remaining notes are on the crystal's structure and ground state.", "The gap of a halide in r²SCAN+rVV10 is typically 25 to 35% too narrow, by our tests."], "values": {"r²SCAN_gap_without_the_coupling_eV": 4.93, "r²SCAN_gap_with_the_coupling_eV": 4.78, "valence_top_at": "Γ", "conduction_bottom_at": "Γ", "valence_spin_splitting_meV": 0, "valence_spin_splitting_coefficient_α_eV_Å": 0, "conduction_spin_splitting_meV": 0, "conduction_spin_splitting_coefficient_α_eV_Å": 0}, "structure": {"cell": {"a": 9.332, "c": 22.836}, "sites": [["Rb", "9d", 0.5, 0, 0.5], ["K", "3a", 0, 0, 0], ["K", "9e", 0.5, 0, 0], ["Na", "3b", 0, 0, 0.5], ["Br", "6c", 0, 0, 0.2546], ["Br", "18h", 0.158, 0.842, 0.5832]], "relaxed_in": "r²SCAN+rVV10", "starting_structure": "a calculated one from the Alexandria database"}, "ground_state": {"method": "r²SCAN+rVV10", "program": "dft", "energy_above_hull_meV_per_atom": 21, "magnetic_order": "none"}, "notes_on_the_results": {"notes": ["Without the coupling, the valence edge at Γ has three levels within 2.9 meV. With it, the second pair of levels there lies under 1 meV lower than the first, and the third 231 meV lower. The closest fit to one threefold level has a split-off energy of 231 meV. That doesn't count as a value, since without the coupling another level lies only 219 meV beyond them, and may be among those pairs.", "Without the coupling, the conduction edge isn't a threefold level that lies clear of the other bands, so it gets no split-off energy."]}, "run_times": {"this_property": ["r²SCAN single point, 2 runs (16 atoms): 7 s (16 k-points) and 24 s (4×4×4 k-mesh) on 4 vCPUs (Intel Xeon).", "r²SCAN single point with band energies (16 atoms, 16 k-points, bands at 30 k-points): 7 s on 16 vCPUs (Intel Xeon).", "r²SCAN single point with band energies (16 atoms, 16 k-points, bands at 3 k-points): 7 s on 4 vCPUs (Intel Xeon).", "r²SCAN+SOC single point with band energies (16 atoms, 16 k-points, with a search for the band edges over many further k-points): 27 s on 16 vCPUs (Intel Xeon).", "Together these used 12 vCPU-minutes."]}}